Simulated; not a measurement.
{"formula": "BaRhGe3", "space_group": "I4mm", "property": "phonon spectrum", "method": {"name": "harmonic phonons by finite displacements in r²SCAN", "program": "The DFT code for the forces and phonopy 4.13 for the interpolation, with our own scripts for the force constants and sums", "known_error": "In our tests on crystals that r²SCAN makes metals without moments, the entropy at 298 K was typically 2% from the measured one and at worst 13% too low (13 crystals), the highest optical frequency at Γ, without any longitudinal shift, typically 4% and at worst 14% (14), and the zone's boundary wasn't tested."}, "notes": ["The force constants are from frozen waves at 10 distinct wavevectors, on a superlattice that is at least 12 Å across.", "The electrons are smeared by 0.15 eV, which weakens any anomaly that comes from the Fermi surface.", "The sums over the modes are given whether or not the crystal survives to each temperature, and leave out anharmonicity, thermal expansion and the electrons' part.", "The k-points can move a metal's low modes far: in our tests a denser mesh raised one by half in one metal, and made a large imaginary one real in another.", "An instability that the Fermi surface causes between the calculated wavevectors could be missed, as could a weak one to a uniform strain.", "The Debye temperature is that of a Debye spectrum with the same mean frequency, and can lie far from the usual one, which rests on the sound waves.", "The dispersion's lines are in the reciprocal axes of the conventional cell, and run from Γ up to the wave that doubles the primitive cell. A point with * is interpolated, which is least sure for the lowest branches, and can make a real mode imaginary.", "Wavevectors q are in the reciprocal axes of the conventional cell."], "structure": {"cell": {"a": 4.54, "c": 10.292}, "sites": [["Ba", "2a", 0, 0, 0], ["Rh", "2a", 0, 0, 0.3497], ["Ge", "2a", 0, 0, 0.5938], ["Ge", "4b", 0, 0.5, 0.2481]], "relaxed_in": "r²SCAN", "starting_structure": "a calculated one from the Materials Project"}, "values": {"has_imaginary_modes": false, "highest_frequency_cm-1": 218, "optical_frequencies_at_gamma_cm-1": [107, 107, 118, 118, 120, 143, 143, 147, 179, 200, 212, 212], "frequencies_at_zone_boundary_cm-1": {"q = (0, 0, 1)": [66, 66, 77, 77, 110, 111, 111, 130, 142, 149, 152, 152, 208, 212, 212], "q = (1/2, 1/2, 0)": [76, 81, 81, 95, 114, 114, 124, 141, 155, 164, 166, 167, 170, 173, 214], "q = (1/2, 0, 1/2)": [77, 84, 88, 88, 102, 113, 128, 129, 137, 141, 161, 177, 183, 208, 214]}, "dispersion_cm-1": {"(ζ, 0, 0)": {"ζ = 0": [0, 0, 0, 107, 107, 118, 118, 120, 143, 143, 147, 179, 200, 212, 212], "ζ = 1/4*": [45, 46, 72, 98, 107, 114, 117, 133, 137, 139, 156, 179, 193, 209, 213], "ζ = 1/2": [80, 80, 85, 95, 97, 109, 125, 130, 137, 145, 160, 178, 180, 208, 214], "ζ = 3/4*": [74, 77, 83, 85, 104, 107, 122, 133, 139, 144, 148, 162, 197, 213, 214], "ζ = 1": [66, 66, 77, 77, 110, 111, 111, 130, 142, 149, 152, 152, 208, 212, 212]}, "(ζ, ζ, 0)": {"ζ = 0": [0, 0, 0, 107, 107, 118, 118, 120, 143, 143, 147, 179, 200, 212, 212], "ζ = 1/8*": [28, 31, 55, 105, 108, 114, 118, 130, 137, 139, 154, 179, 197, 209, 213], "ζ = 1/4": [50, 62, 91, 103, 107, 108, 117, 134, 136, 146, 161, 177, 189, 199, 213], "ζ = 3/8*": [66, 78, 92, 97, 101, 115, 129, 135, 148, 152, 164, 172, 180, 184, 214], "ζ = 1/2": [76, 81, 81, 95, 114, 114, 124, 141, 155, 164, 166, 167, 170, 173, 214]}, "(0, 0, ζ)": {"ζ = 0": [0, 0, 0, 107, 107, 118, 118, 120, 143, 143, 147, 179, 200, 212, 212], "ζ = 1/4*": [19, 19, 36, 105, 105, 117, 117, 119, 145, 145, 148, 177, 200, 212, 212], "ζ = 1/2": [38, 38, 70, 97, 97, 114, 114, 118, 149, 149, 149, 169, 203, 211, 211], "ζ = 3/4*": [55, 55, 86, 86, 98, 112, 112, 121, 149, 151, 151, 155, 207, 212, 212], "ζ = 1": [66, 66, 77, 77, 110, 111, 111, 130, 142, 149, 152, 152, 208, 212, 212]}}, "density_of_states": {"bin_width_cm-1": 20, "percent_of_modes": [0, 1, 3, 10, 13, 17, 14, 14, 11, 7, 11]}, "mean_frequency_cm-1": 134, "mean_frequency_by_element_cm-1": {"Ba": 105, "Rh": 150, "Ge": 138}, "debye_temperature_of_the_mean_frequency_K": 256, "widest_gap_cm-1": 0, "zero_point_energy_meV_per_atom": 24.8, "vibrational_free_energy_meV_per_atom": {"50 K": 24, "100 K": 19, "200 K": -3, "298 K": -37, "600 K": -186, "1000 K": -443}, "vibrational_entropy_J_per_K_mol_atoms": {"50 K": 4.3, "100 K": 14.1, "200 K": 28.6, "298 K": 38.0, "600 K": 55.1, "1000 K": 67.8}, "isochoric_heat_capacity_J_per_K_mol_atoms": {"50 K": 9.3, "100 K": 18.3, "200 K": 22.9, "298 K": 24.0, "600 K": 24.7, "1000 K": 24.9}, "isochoric_specific_heat_at_298_K_J_per_g_K": 0.262, "mean_on_site_force_constant_N_per_m": {"Ba": 97, "Rh": 150, "Ge": 90}, "rms_displacement_along_one_axis_at_298_K_Å": {"Ba": 0.085, "Rh": 0.076, "Ge": 0.092}, "rms_displacement_along_one_axis_at_0_K_Å": {"Ba": 0.036, "Rh": 0.036, "Ge": 0.044}, "rms_displacement_by_axis_at_298_K_Å": {"Ba": {"c": 0.085, "perpendicular to c": 0.085}, "Rh": {"c": 0.073, "perpendicular to c": 0.077}, "Ge": {"c": 0.087, "perpendicular to c": 0.095}}}, "ground_state": {"method": "r²SCAN", "program": "dft", "energy_above_hull_meV_per_atom": 11, "magnetic_order": "none"}, "notes_on_the_results": {"notes": ["The zone's boundary is listed only where a wave doubles the cell. The softest mode there has 53% of its kinetic energy on Ba and 39% on Ge, and moves the atoms mostly perpendicular to c. Ba moves furthest.", "The spectrum has no gap wider than 6 cm⁻¹."]}, "run_times": {"this_property": ["r²SCAN single point (5 atoms, 1,024 k-points): 28 s on 4 vCPUs (AMD EPYC).", "r²SCAN single point, 58 runs: from 13 s (5 atoms, 1,024 k-points) to 92 s (20 atoms, 256 k-points) on 16 vCPUs (AMD EPYC), summing to 50 min.", "phonopy, phonon spectrum and thermal properties from given force constants (5 atoms): 1 s on 4 vCPUs (Intel Xeon).", "phonopy, phonon density of states from given force constants (5 atoms): 1 s on 4 vCPUs (Intel Xeon).", "phonopy, phonon dispersion from given force constants (5 atoms): 1 s on 4 vCPUs (Intel Xeon).", "Together these used 13 vCPU-hours."]}}